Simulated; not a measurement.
{"material": "amorphous SiO₂/largely crystalline HfO₂ with an oxide layer of 50% Ac and 50% Ce, at 3.6×10¹⁴ cations/cm²", "family": "thinner and thicker dipole layers between amorphous silica and largely crystalline hafnia", "design": {"dopant": "Ce", "codopant": "Ac", "share": 50, "cations": 4}, "added_cations_1e14_per_cm2": {"Ac": 1.81, "Ce": 1.81}, "method": "Learned potentials made this structure. NEP89 quenched the two films, and PET-MAD relaxed them, and then, with every mass set to 25 u, melted the middle of the stack at 5000 K, held it at 3200 K for 4.5 ps, cooled it to 1400 K in 9 ps and then to 100 K, and relaxed it. r²SCAN at 500 eV (PAW, Γ point, dipole correction) then relaxed it for up to 12 steps, towards 0.12 eV/Å. Atoms tagged 0 stayed where the potentials put them, and those tagged 2 moved as one body. The undoped stacks' and crystalline oxides' values were calculated beforehand in the DFT code, with the same PAW files. A threshold shift is the vacuum step of a blank, which is the same stack with a layer of HfO₂, less this stack's. The blank's layer has as many cations as this one. What HSE06 adds to the blank is taken from a blank with eight. No cell was tested for whether bonds still join the silica to the hafnia.", "check_against_measurements": "At this dose the method failed its check. With La, Al and Y, mean shifts from the blank were 0.165 V off, where predicting no shift gives 0.166, though the three came out in the measured order. From the stack with no layer, which wasn't the check's zero, they were 0.05 V off. The measured values were interpolated or scaled from other doses, and the other elements and quantities are unchecked at this one. No measured shift was compared for Ac. No measured shift was compared for Ce.", "limits": "There is no silicon channel, gate metal or fixed charge, and the layer was put at the interface by hand. The potentials have no explicit long-range electrostatics. PET-MAD's energies favour large dipoles more than r²SCAN's do, so it probably exaggerates differences between layers. The slab's free faces can set its gap. The melt's height is fixed by an assumed volume for each oxide, which the added thickness mostly repeats.", "note": "This is one small glass. Its step scatters from glass to glass by 0.6 to 1.2 V, depending on the layer, so only the mean of many is a prediction. A state's shares are as the DFT code divides it among the atoms, and another division would give other shares.", "zero_of_the_shifts": "The blank only adds HfO₂ to HfO₂, which should shift nothing, yet its vacuum step lies 0.21 ± 0.05 V from that of the stack with no layer, for an unknown cause. So the zero of these shifts is unsure by about that much, and those from the blank were mostly more negative than the measured ones.", "threshold_shift_of_all_cells_V": {"mean": -0.385, "standard_error": 0.079, "cells": 124, "mean_from_the_stack_with_no_layer": -0.179}, "r2SCAN": {"vacuum_step_hafnia_less_silica_eV": -0.363, "slab_gap_eV": 1.336, "highest_filled_state_shares": {"O": 0.95, "Si": 0.0, "Hf": 0.04, "Ce": 0.0, "Ac": 0.0}, "lowest_empty_state_shares": {"O": 0.04, "Si": 0.0, "Hf": 0.0, "Ce": 0.96, "Ac": 0.0}, "threshold_shift_V": -0.559, "largest_force_left_eV_per_angstrom": 0.198, "dopants": {"Ac": {"effective_coordination_number": 6.39, "oxygen_bond_angstrom": 2.582, "share_of_its_oxygens_on_Si": 0.58, "share_of_its_oxygens_on_Hf": 0.67}, "Ce": {"effective_coordination_number": 5.25, "oxygen_bond_angstrom": 2.253, "share_of_its_oxygens_on_Si": 0.3, "share_of_its_oxygens_on_Hf": 0.8}}, "Si_O_Si_bridges": 43, "oxygens_on_one_Si": 10, "O_O_bonds": 0}, "structure_from_the_learned_potentials": {"cell_angstrom": [10.5, 10.5, 28.0], "elements": "O O Si Si Si O O O Si O O Si O O Si O Si O Si Si O O O O O Si O Si O O O O Si O Si Si O O Si O O O O Si O O O O O O Si O O Si O O O O O O Si O Si O Si Si O O O Si Si O O O O O O O Hf O O Hf O Hf O Hf Hf O Hf O Hf Hf O O Hf O O O Hf O O O O O O Hf O O Hf O O Hf O O Hf O Hf O Hf O Hf Hf Hf O Hf O Hf O O O Hf O O O O O O O O O Hf O O Hf Ce Ac O Ce Ac O O O O O O", "tags": "11100011100110011011101000011110000000100010011110101111001111101011100022111121112122111221121122212221122111211111211112212211121212112211111211111111111", "positions_angstrom": [[5.745, 9.724, 13.209], [9.317, 0.567, 10.752], [0.65, 6.226, 10.865], [5.177, 0.056, 6.768], [10.236, 8.836, 7.154], [8.065, 0.122, 8.467], [2.499, 5.826, 14.128], [1.199, 0.176, 10.439], [5.002, 0.446, 12.438], [1.141, 4.42, 7.547], [4.697, 5.555, 5.587], [1.496, 3.314, 11.447], [5.436, 1.912, 13.127], [2.021, 5.082, 5.182], [1.091, 3.98, 5.981], [1.686, 7.054, 11.695], [5.61, 8.926, 14.613], [6.965, 6.523, 6.73], [8.986, 9.947, 9.605], [4.818, 4.13, 9.263], [1.042, 6.308, 9.28], [5.476, 10.496, 8.331], [7.983, 6.676, 9.118], [4.266, 1.364, 6.369], [8.49, 2.088, 6.738], [3.159, 6.142, 5.713], [2.283, 10.496, 5.397], [5.047, 0.908, 9.594], [0.621, 4.619, 11.184], [2.013, 2.586, 10.098], [5.696, 4.622, 10.541], [9.384, 10.019, 6.358], [2.674, 8.983, 5.911], [4.204, 9.258, 6.488], [2.622, 1.268, 6.381], [8.585, 3.684, 6.394], [8.774, 4.814, 7.575], [2.877, 6.382, 7.3], [2.202, 1.057, 9.553], [6.706, 0.15, 6.161], [2.934, 7.616, 5.029], [1.292, 8.655, 6.742], [0.375, 10.281, 12.948], [8.154, 0.487, 6.889], [1.854, 2.555, 5.802], [8.199, 8.836, 10.491], [3.283, 4.736, 9.251], [6.142, 9.882, 15.814], [4.935, 2.503, 9.255], [9.471, 7.399, 6.961], [3.495, 4.876, 13.332], [7.084, 4.106, 5.803], [6.994, 6.742, 11.571], [4.826, 2.393, 14.53], [5.788, 0.591, 10.992], [0.63, 1.554, 17.304], [10.009, 3.853, 5.548], [5.543, 4.683, 7.951], [0.536, 2.19, 12.177], [9.603, 6.715, 11.216], [8.194, 7.236, 10.584], [4.648, 5.717, 12.575], [0.191, 0.637, 11.628], [2.164, 1.002, 7.941], [6.122, 5.367, 11.912], [2.068, 5.464, 8.363], [9.754, 4.885, 14.451], [3.577, 0.382, 9.924], [2.716, 3.716, 12.468], [8.352, 6.4, 7.593], [6.032, 5.204, 6.477], [10.206, 9.215, 8.734], [9.479, 3.235, 21.326], [1.973, 10.096, 20.708], [8.608, 8.382, 15.709], [3.782, 1.374, 15.154], [0.175, 7.398, 14.519], [9.184, 1.654, 15.193], [3.415, 8.496, 21.156], [10.153, 5.351, 19.2], [7.51, 7.036, 17.76], [0.064, 8.487, 16.375], [10.057, 8.579, 22.971], [6.046, 3.621, 20.119], [2.003, 1.501, 22.632], [3.184, 1.459, 20.97], [7.503, 9.214, 17.295], [5.084, 5.598, 20.133], [5.302, 4.662, 16.535], [4.233, 3.278, 21.122], [8.79, 1.316, 21.122], [0.622, 0.097, 19.014], [0.7, 8.62, 18.434], [6.914, 4.652, 21.867], [6.087, 10.357, 20.055], [2.112, 1.513, 19.244], [9.87, 6.929, 21.085], [7.316, 7.642, 22.897], [6.041, 6.516, 21.946], [5.916, 3.903, 18.129], [9.984, 10.07, 20.831], [1.608, 3.451, 20.833], [2.084, 8.547, 22.786], [6.921, 1.872, 20.528], [6.471, 7.572, 14.359], [0.73, 6.822, 22.546], [1.827, 6.711, 20.848], [9.563, 1.456, 19.262], [5.922, 7.153, 18.997], [2.485, 5.012, 18.92], [1.996, 4.926, 22.855], [4.877, 1.118, 17.186], [9.471, 10.048, 17.331], [7.074, 0.798, 17.696], [8.97, 1.588, 17.295], [1.327, 9.668, 15.482], [8.823, 5.139, 21.087], [7.867, 4.368, 19.455], [2.0, 3.205, 18.094], [3.436, 0.178, 12.585], [1.231, 6.624, 18.795], [3.127, 5.072, 21.147], [0.615, 3.284, 22.527], [7.141, 5.157, 15.808], [8.486, 8.439, 21.492], [9.999, 1.319, 22.814], [3.638, 8.355, 17.138], [8.824, 3.543, 16.904], [3.744, 2.922, 17.262], [7.483, 10.232, 21.49], [0.919, 5.634, 15.41], [10.02, 5.11, 22.867], [7.66, 9.126, 19.335], [5.5, 8.287, 20.709], [7.48, 6.776, 20.468], [3.256, 7.891, 19.157], [4.045, 6.662, 22.208], [4.411, 10.42, 21.394], [3.41, 10.298, 17.264], [4.832, 6.482, 17.246], [8.603, 5.297, 17.829], [5.483, 8.981, 18.137], [4.814, 1.275, 19.189], [0.791, 10.169, 22.42], [8.4, 6.851, 14.185], [2.226, 8.619, 13.308], [4.106, 8.454, 15.049], [8.12, 3.431, 14.658], [1.257, 1.424, 14.913], [4.289, 3.985, 14.505], [10.181, 6.379, 16.949], [1.987, 7.105, 16.749], [7.092, 4.618, 12.963], [5.99, 2.602, 15.664], [1.383, 3.909, 16.278]]}, "structure_after_r2SCAN": {"cell_angstrom": [10.5, 10.5, 28.0], "elements": "O O Si Si Si O O O Si O O Si O O Si O Si O Si Si O O O O O Si O Si O O O O Si O Si Si O O Si O O O O Si O O O O O O Si O O Si O O O O O O Si O Si O Si Si O O O Si Si O O O O O O O Hf O O Hf O Hf O Hf Hf O Hf O Hf Hf O O Hf O O O Hf O O O O O O Hf O O Hf O O Hf O O Hf O Hf O Hf O Hf Hf Hf O Hf O Hf O O O Hf O O O O O O O O O Hf O O Hf Ce Ac O Ce Ac O O O O O O", "tags": "11100011100110011011101000011110000000100010011110101111001111101011100022111121112122111221121122212221122111211111211112212211121212112211111211111111111", "positions_angstrom": [[5.55, 9.715, 13.153], [9.32, 0.533, 10.779], [0.672, 6.202, 10.847], [5.177, 0.056, 6.768], [10.236, 8.836, 7.154], [8.065, 0.122, 8.467], [2.591, 5.848, 14.109], [1.191, 0.169, 10.417], [4.952, 0.567, 12.469], [1.141, 4.42, 7.547], [4.697, 5.555, 5.587], [1.532, 3.295, 11.446], [5.575, 1.928, 13.199], [2.021, 5.082, 5.182], [1.091, 3.98, 5.981], [1.748, 6.996, 11.662], [5.697, 9.027, 14.613], [6.965, 6.523, 6.73], [8.981, 9.931, 9.612], [4.805, 4.113, 9.251], [1.039, 6.314, 9.258], [5.476, 10.496, 8.331], [7.994, 6.669, 9.113], [4.266, 1.364, 6.369], [8.49, 2.088, 6.738], [3.159, 6.142, 5.713], [2.283, 10.496, 5.397], [5.02, 0.905, 9.59], [0.654, 4.588, 11.144], [2.083, 2.56, 10.116], [5.702, 4.545, 10.529], [9.384, 10.019, 6.358], [2.674, 8.983, 5.911], [4.204, 9.258, 6.488], [2.622, 1.268, 6.381], [8.585, 3.684, 6.394], [8.774, 4.814, 7.575], [2.877, 6.382, 7.3], [2.216, 1.035, 9.555], [6.706, 0.15, 6.161], [2.934, 7.616, 5.029], [1.292, 8.655, 6.742], [0.447, 10.246, 12.938], [8.154, 0.487, 6.889], [1.854, 2.555, 5.802], [8.19, 8.813, 10.485], [3.278, 4.736, 9.247], [6.273, 10.069, 15.726], [4.867, 2.482, 9.199], [9.471, 7.399, 6.961], [3.566, 4.86, 13.331], [7.084, 4.106, 5.803], [7.018, 6.669, 11.542], [5.025, 2.471, 14.599], [5.734, 0.676, 11.015], [0.948, 1.628, 17.245], [10.009, 3.853, 5.548], [5.543, 4.683, 7.951], [0.555, 2.173, 12.157], [9.641, 6.707, 11.185], [8.216, 7.207, 10.591], [4.718, 5.682, 12.558], [0.211, 0.609, 11.632], [2.164, 1.002, 7.941], [6.178, 5.294, 11.888], [2.068, 5.464, 8.363], [9.907, 4.833, 14.285], [3.573, 0.302, 9.906], [2.74, 3.707, 12.493], [8.352, 6.4, 7.593], [6.032, 5.204, 6.477], [10.206, 9.215, 8.734], [9.828, 3.341, 21.286], [2.322, 10.202, 20.667], [8.833, 8.67, 15.618], [4.014, 1.47, 15.316], [0.36, 7.456, 14.457], [9.434, 1.712, 15.151], [3.765, 8.602, 21.116], [10.307, 5.62, 18.945], [7.603, 7.197, 17.621], [0.272, 8.516, 16.355], [10.407, 8.685, 22.93], [6.429, 3.765, 20.092], [2.353, 1.607, 22.592], [3.534, 1.565, 20.929], [7.729, 9.356, 17.25], [5.379, 5.695, 20.125], [5.445, 4.789, 16.524], [4.582, 3.384, 21.082], [9.14, 1.422, 21.081], [0.989, 0.213, 18.925], [1.104, 8.702, 18.393], [7.264, 4.758, 21.826], [6.424, 10.487, 20.049], [2.453, 1.652, 19.201], [10.219, 7.035, 21.045], [7.666, 7.748, 22.857], [6.39, 6.622, 21.905], [6.462, 4.508, 18.101], [10.333, 10.177, 20.791], [1.958, 3.557, 20.792], [2.434, 8.653, 22.746], [7.235, 1.976, 20.514], [6.663, 7.754, 14.369], [1.079, 6.928, 22.506], [2.176, 6.817, 20.807], [9.909, 1.559, 19.223], [6.037, 7.294, 18.903], [2.723, 5.113, 18.901], [2.345, 5.032, 22.815], [5.139, 1.011, 17.162], [9.788, 10.099, 17.369], [7.391, 0.911, 17.605], [9.31, 1.681, 17.257], [1.627, 9.604, 15.503], [9.173, 5.245, 21.047], [8.31, 4.286, 19.494], [2.346, 3.316, 18.031], [3.363, 0.509, 12.673], [1.453, 6.694, 18.895], [3.476, 5.178, 21.106], [0.965, 3.39, 22.486], [7.307, 5.25, 15.67], [8.835, 8.545, 21.452], [10.349, 1.425, 22.774], [3.638, 8.422, 17.116], [8.986, 3.602, 16.827], [4.188, 3.185, 17.336], [7.832, 10.338, 21.45], [0.982, 5.605, 15.353], [10.369, 5.216, 22.827], [7.924, 9.244, 19.269], [5.85, 8.393, 20.668], [7.798, 6.858, 20.381], [3.692, 7.928, 19.151], [4.395, 6.768, 22.167], [4.761, 10.526, 21.354], [3.521, 10.369, 17.362], [4.906, 6.603, 17.164], [8.567, 5.333, 17.752], [5.692, 9.183, 18.031], [5.156, 1.384, 19.133], [1.141, 10.275, 22.38], [8.57, 6.912, 14.453], [2.357, 8.59, 13.221], [4.242, 8.498, 15.131], [8.282, 3.414, 14.565], [1.514, 1.392, 14.776], [4.388, 4.007, 14.506], [9.897, 6.395, 16.486], [1.961, 7.022, 16.794], [7.122, 4.468, 12.898], [6.23, 2.733, 15.658], [1.654, 3.972, 16.239]]}, "run_times": ["melt and quench of 2 cells with the learned potential PET-MAD, 64 runs (155 atoms): 1,849 to 4,348 s each on 4 vCPUs (AMD EPYC, Intel Xeon).", "r²SCAN relaxation, 128 runs (155 atoms): 403 to 8,822 s each on 16 vCPUs (AMD EPYC, Intel Xeon).", "HSE06 single point, 4 runs (155 atoms): 722 to 1,228 s each on 16 vCPUs (AMD EPYC, Intel Xeon)."]}